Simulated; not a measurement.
{"formula": "NaHf2N3", "space_group": "Cmcm", "property": "spin–orbit splittings at the band edges", "method": {"name": "r²SCAN with spin–orbit coupling", "program": "dft", "known_error": "In our tests on 11 semiconductors with no atom heavier than tellurium, r²SCAN's split-off energies were typically 5% under the measured ones (in Carrier and Wei, arXiv:cond-mat/0403409), while its gaps are usually too narrow, and its spin splittings have had only one test against measurement (Sakano et al., arXiv:1205.3005)."}, "notes": ["The bands, and so the gap, were made self-consistent with spin–orbit coupling, with no atom moved.", "The crystal has an inversion, which with time reversal keeps every level twofold, so no band's spins are split."], "structure": {"cell": {"a": 11.217, "b": 6.988, "c": 4.432}, "sites": [["Na", "4c", 0, 0.133, 0.25], ["Hf", "8g", 0.1646, 0.6632, 0.25], ["N", "4c", 0, 0.7732, 0.25], ["N", "8g", 0.1915, 0.3588, 0.25]], "relaxed_in": "r²SCAN", "starting_structure": "a calculated one, made by putting other elements into a structure from the Materials Project or the Crystallography Open Database and relaxing it with the learned potential PET-OMat"}, "values": {"r²SCAN_gap_without_the_coupling_eV": 1.04, "r²SCAN_gap_with_the_coupling_eV": 1.03, "valence_top_at": "Γ", "conduction_bottom_at": "Γ", "valence_spin_splitting_meV": 0, "valence_spin_splitting_coefficient_α_eV_Å": 0, "conduction_spin_splitting_meV": 0, "conduction_spin_splitting_coefficient_α_eV_Å": 0}, "ground_state": {"method": "r²SCAN", "program": "dft", "energy_above_hull_meV_per_atom": 100, "magnetic_order": "none"}, "notes_on_the_results": {"notes": ["Without the coupling, the valence edge at Γ has three levels within 280 meV. With it, the second pair of levels there lies 202 meV lower than the first, and the third 279 meV lower. The closest fit to one threefold level has a split-off energy of under 1 meV. That doesn't count as a value, since the fit misses one of the levels by 14 meV.", "Without the coupling, the conduction edge isn't a threefold level that lies clear of the other bands, so it gets no split-off energy.", "The remaining notes are on the crystal's structure and ground state.", "The crystal lies 100 meV per atom above another structure of this formula, one built by analogy with a form of PrHf₂N₃, in space group P-3m1.", "At its size, the gap in r²SCAN is typically 20 to 40% too narrow, by our tests, and can be under half the real one."]}, "run_times": {"this_property": ["r²SCAN+SOC single point with band energies (12 atoms, 48 k-points, with a search for the band edges over many further k-points): 14 s on 16 vCPUs (Intel Xeon)."]}}